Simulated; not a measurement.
{"formula": "SrTiSi2O7", "space_group": "Cmcm", "property": "Raman spectrum", "method": {"name": "harmonic modes at Γ, from force constants, Born charges and Raman tensors by perturbation theory in r²SCAN, with Placzek's formula for a powder's areas at 532 nm and 300 K, off resonance", "program": "The DFT code, with our own scripts for the modes, their symmetries and their areas", "known_error": "In our tests on 40 insulators, half of 110 measured Raman lines were met within 1.4%, and nine in ten within 7%; the line of largest area was the one that is measured strongest in 8 of 10 crystals (whose spectra we took from memory), and no efficiency was set against a measured one."}, "notes": ["Strongest means of largest area. Widths aren't calculated, and a narrow line may stand taller.", "Only a few kinds of bond are examined in naming a mode's motion, so it may also stretch others.", "The remaining notes are on the crystal's structure and ground state.", "In a wide-gap oxide of Ti, V, Nb, Ta, Mo or W, the gap in r²SCAN is typically 0 to 15% below the measured edge of absorption, by our tests."], "values": {"lines_allowed_by_symmetry": 30, "strongest_line_cm-1": 910, "strongest_line_percent_of_area": 31, "strongest_line_efficiency_1e-9_per_cm_per_sr": 97, "total_efficiency_1e-9_per_cm_per_sr": 310, "lines": [{"frequency_cm-1": 73, "symmetry": "B1g", "area_percent_of_strongest": 5, "kinetic_energy_and_motion": "O 36%, Sr 33%, Si 16%"}, {"frequency_cm-1": 95, "symmetry": "Ag", "area_percent_of_strongest": 11, "kinetic_energy_and_motion": "Sr 99%"}, {"frequency_cm-1": 103, "symmetry": "B3g", "area_percent_of_strongest": 12, "kinetic_energy_and_motion": "Sr 36%, O 26%, Ti 25%"}, {"frequency_cm-1": 110, "symmetry": "B2g", "area_percent_of_strongest": "<1", "kinetic_energy_and_motion": "O 91%"}, {"frequency_cm-1": 128, "symmetry": "B1g", "area_percent_of_strongest": 2, "kinetic_energy_and_motion": "Sr 61%, O 20%, Ti 15%"}, {"frequency_cm-1": 145, "symmetry": "B3g", "area_percent_of_strongest": "<1", "kinetic_energy_and_motion": "Sr 61%, O 21%"}, {"frequency_cm-1": 181, "symmetry": "Ag", "area_percent_of_strongest": 13, "kinetic_energy_and_motion": "Ti 63%, O 37%"}, {"frequency_cm-1": 204, "symmetry": "B3g", "area_percent_of_strongest": 14, "kinetic_energy_and_motion": "O 90%"}, {"frequency_cm-1": 204, "symmetry": "B1g", "area_percent_of_strongest": 12, "kinetic_energy_and_motion": "O 92%"}, {"frequency_cm-1": 254, "symmetry": "B1g", "area_percent_of_strongest": 7, "kinetic_energy_and_motion": "O 97%"}, {"frequency_cm-1": 350, "symmetry": "B1g", "area_percent_of_strongest": 9, "kinetic_energy_and_motion": "O 62%, Ti 35%"}, {"frequency_cm-1": 352, "symmetry": "Ag", "area_percent_of_strongest": 2, "kinetic_energy_and_motion": "O 91%"}, {"frequency_cm-1": 358, "symmetry": "B2g", "area_percent_of_strongest": 9, "kinetic_energy_and_motion": "O 78%, Si 22%"}, {"frequency_cm-1": 376, "symmetry": "B3g", "area_percent_of_strongest": "<1", "kinetic_energy_and_motion": "O 79%"}, {"frequency_cm-1": 386, "symmetry": "B1g", "area_percent_of_strongest": "<1", "kinetic_energy_and_motion": "O 74%, Ti 17%"}, {"frequency_cm-1": 392, "symmetry": "Ag", "area_percent_of_strongest": 28, "kinetic_energy_and_motion": "O 85%"}, {"frequency_cm-1": 406, "symmetry": "B3g", "area_percent_of_strongest": "<1", "kinetic_energy_and_motion": "O 68%, Si 23%"}, {"frequency_cm-1": 440, "symmetry": "B3g", "area_percent_of_strongest": 2, "kinetic_energy_and_motion": "Ti 38%, O 32%, Si 28%"}, {"frequency_cm-1": 457, "symmetry": "B2g", "area_percent_of_strongest": 13, "kinetic_energy_and_motion": "O 75%, Si 25%"}, {"frequency_cm-1": 492, "symmetry": "Ag", "area_percent_of_strongest": 13, "kinetic_energy_and_motion": "O 86%"}, {"frequency_cm-1": 555, "symmetry": "B1g", "area_percent_of_strongest": 5, "kinetic_energy_and_motion": "O 63%, Si 20%, Ti 17%"}, {"frequency_cm-1": 608, "symmetry": "Ag", "area_percent_of_strongest": 2, "kinetic_energy_and_motion": "Si 62%, O 37%"}, {"frequency_cm-1": 705, "symmetry": "B3g", "area_percent_of_strongest": 1, "kinetic_energy_and_motion": "Si 62%, O 35%"}, {"frequency_cm-1": 801, "symmetry": "Ag", "area_percent_of_strongest": 11, "kinetic_energy_and_motion": "Si 77%, O 23%"}, {"frequency_cm-1": 910, "symmetry": "Ag", "area_percent_of_strongest": 100, "kinetic_energy_and_motion": "O 71%, Ti 26%; stretches Ti–O"}, {"frequency_cm-1": 931, "symmetry": "B3g", "area_percent_of_strongest": 5, "kinetic_energy_and_motion": "O 65%, Si 35%; stretches Si–O"}, {"frequency_cm-1": 936, "symmetry": "B2g", "area_percent_of_strongest": 29, "kinetic_energy_and_motion": "O 56%, Si 44%; stretches Si–O"}, {"frequency_cm-1": 953, "symmetry": "B1g", "area_percent_of_strongest": 8, "kinetic_energy_and_motion": "O 56%, Si 44%; stretches Si–O"}, {"frequency_cm-1": 1024, "symmetry": "Ag", "area_percent_of_strongest": 3, "kinetic_energy_and_motion": "O 69%, Si 27%; stretches Si–O"}, {"frequency_cm-1": 1058, "symmetry": "B3g", "area_percent_of_strongest": "<1", "kinetic_energy_and_motion": "O 83%, Si 16%; stretches Si–O"}], "optical_modes_by_where_symmetry_allows_them": {"Raman": "9Ag + 8B1g + 4B2g + 9B3g", "infrared": "10B1u + 10B2u + 8B3u", "neither Raman nor infrared": "5Au"}, "mean_electronic_permittivity": 3.08}, "structure": {"cell": {"a": 5.352, "b": 14.462, "c": 7.083}, "sites": [["Sr", "4c", 0, 0.3011, 0.25], ["Ti", "4c", 0, 0.6085, 0.25], ["Si", "8f", 0, 0.1092, 0.5251], ["O", "4a", 0, 0, 0], ["O", "4c", 0, 0.4934, 0.25], ["O", "4c", 0, 0.8606, 0.25], ["O", "16h", 0.25, 0.154, 0.0622]], "relaxed_in": "r²SCAN", "starting_structure": "a calculated one from the Materials Project"}, "ground_state": {"method": "r²SCAN", "program": "dft", "energy_above_hull_meV_per_atom": 13, "magnetic_order": "none"}, "notes_on_the_results": {"notes": ["In the vibration at 910 cm⁻¹, with the largest move of an atom taken as 0.1 Å, the first-order changes of length include −0.01 to +0.03 Å for Si–O (1.59 to 1.65 Å long, and changing most at 1.61), +0.14 Å for Ti–O (1.66 Å long) and −0.10 to 0.00 Å for Sr–O (2.66 to 2.84 Å long, and changing most at 2.78).", "For the three strongest lines, the sites with at least 15% of the kinetic energy are: O2 (57%) and Ti (26%) in the Ag line at 910 cm⁻¹; O4 (56%) and Si (44%) in the B2g line at 936 cm⁻¹; O4 (72%) in the Ag line at 392 cm⁻¹. An element's sites are numbered in the structure's order.", "A separate calculation of its harmonic spectrum, by frozen waves, found no imaginary mode at its own wavevectors."]}, "run_times": {"this_property": ["r²SCAN DFPT Γ-point phonons, permittivity and Born charges with their ground state (22 atoms, 48 k-points, further k-points of its own for the field's response): 2.9 min on 4 vCPUs (Intel Xeon 6975P-C).", "r²SCAN DFPT Raman tensors and χ⁽²⁾ with their ground state (22 atoms, 3×3×3 k-mesh, 48-point k-mesh for the density and further k-points of its own for the field's response): 2.5 min on 16 vCPUs (Intel Xeon).", "Together these used 51 vCPU-minutes."]}}